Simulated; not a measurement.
{"material": "amorphous Nb₅₃Ta₄₇ oxide", "nominal_atomic_percent": {"Nb": 15.14, "O": 71.43, "Ta": 13.43}, "how_its_cells_were_made": "The learned potential PET-MAD-S 1.6 cooled 6 melts of about 98 atoms (starting temperature 4100 to 4500 K) at 90 to 99 K/ps, with its pressure corrected to DFT's, to 45% of their starting temperature, and then to 300 K in a few ps. VASP, in r²SCAN+rVV10 without spin, then relaxed each glass's atoms and volume at 0 K. Springs kept the hot anions from pairing. So fast a quench leaves more disorder than a real glass has, and the composition may really crystallise or unmix.", "cell": "Number 5 of 6. One cell's values scatter about the glass's.", "atoms_in_the_cell": {"Nb": 14, "O": 70, "Ta": 14}, "structure": {"method": "A learned potential's quench, last relaxed in r²SCAN+rVV10 by our DFT code.", "cubic_cell_side_angstrom": 11.427, "positions_angstrom": {"Nb": [[1.09, 2.64, 1.56], [10.46, 3.58, 8.39], [11.12, 5.43, 5.0], [4.56, 11.16, 5.55], [9.85, 4.83, 2.35], [3.04, 0.02, 8.94], [6.51, 0.01, 8.87], [2.69, 7.81, 5.08], [3.11, 4.68, 0.07], [7.99, 0.84, 5.61], [4.35, 4.83, 5.59], [6.51, 6.54, 9.31], [4.33, 1.44, 0.23], [2.39, 7.79, 10.21]], "O": [[3.06, 6.52, 0.18], [3.02, 8.51, 3.33], [1.38, 4.39, 0.8], [6.09, 1.95, 8.47], [7.43, 10.49, 4.79], [5.85, 3.04, 2.98], [10.26, 1.52, 8.39], [7.52, 9.79, 0.23], [10.71, 4.96, 9.58], [2.62, 5.09, 9.68], [3.93, 6.6, 6.03], [10.83, 6.95, 6.17], [4.71, 10.97, 7.61], [6.0, 4.76, 9.0], [3.23, 9.52, 8.98], [3.11, 4.26, 7.03], [1.55, 7.59, 8.45], [3.07, 2.61, 1.25], [0.82, 3.86, 4.8], [4.24, 9.11, 6.1], [0.62, 7.01, 10.83], [3.5, 3.35, 4.66], [1.29, 11.36, 8.32], [5.58, 8.89, 1.9], [10.36, 7.74, 8.89], [10.84, 3.27, 2.3], [10.65, 4.33, 6.79], [4.82, 0.41, 10.08], [7.94, 4.0, 2.16], [8.01, 8.74, 2.71], [6.02, 1.93, 0.67], [5.04, 5.52, 3.85], [4.19, 11.41, 1.43], [7.18, 6.36, 2.02], [8.28, 6.32, 9.51], [9.88, 5.38, 0.61], [0.94, 3.04, 8.77], [0.46, 1.44, 0.39], [5.92, 4.33, 6.37], [8.13, 1.65, 3.87], [3.75, 3.03, 10.34], [4.17, 7.35, 9.16], [9.45, 4.87, 4.38], [6.24, 7.5, 7.69], [7.9, 2.52, 6.45], [4.9, 4.78, 0.96], [8.75, 1.72, 0.91], [1.72, 10.38, 1.7], [9.13, 7.72, 0.2], [1.47, 8.79, 6.03], [6.24, 7.26, 11.05], [7.49, 11.34, 7.35], [1.46, 1.68, 3.21], [7.99, 0.39, 10.01], [7.33, 0.05, 2.04], [3.3, 1.69, 8.07], [6.11, 9.61, 9.13], [10.77, 9.93, 7.33], [1.6, 6.39, 4.78], [9.8, 0.44, 5.8], [5.84, 1.0, 5.51], [2.44, 0.39, 10.74], [8.54, 3.63, 8.74], [0.8, 1.56, 6.23], [4.9, 10.41, 3.78], [11.14, 5.99, 3.08], [1.17, 9.41, 10.52], [10.34, 10.73, 0.3], [3.02, 0.63, 5.26], [3.41, 8.91, 0.23]], "Ta": [[11.13, 0.4, 7.23], [2.72, 3.44, 8.65], [4.79, 8.77, 7.98], [10.26, 6.62, 10.46], [6.92, 3.43, 7.85], [7.37, 2.14, 2.24], [7.44, 7.97, 0.94], [3.74, 9.58, 1.88], [6.03, 4.88, 2.41], [1.92, 2.33, 4.87], [6.77, 10.04, 3.14], [0.89, 10.85, 0.18], [0.06, 8.19, 7.44], [8.58, 11.35, 0.29]]}}, "density": {"method": "The volume that VASP's r²SCAN+rVV10 gave after the learned potential's quench.", "known_error": "It was 4% from the measured density (root mean square) in 45 oxide glasses and dense films.", "g_per_cm3": 5.51}, "thermal_conductivity": {"method": "Calculated by the harmonic theory of Allen and Feldman, in r²SCAN+rVV10 without spin, by our plane-wave PAW DFT code. That relaxed the cell's atoms again at its volume, to 0.003 eV/Å, and found its force constants by perturbation theory, at 500 eV and Γ. They were interpolated to 4×4×4 wavevectors, with the long-ranged forces of the Born charges. A mode's diffusivity sums its couplings to the others by the heat flux, and we gave that sum's delta function a Gaussian's standard deviation of 1.1 meV, which is four spacings of the lower half of the modes. The modes have Bose–Einstein statistics, and the structure is frozen at every temperature. Anharmonicity, the long free paths of sound waves, any electrons' heat and a film's interfaces are left out.", "known_error": "It usually reads low, and it failed its check on films. For about 55 bulk oxide glasses at room temperature, it gave a median 0.8 of the measured value, and 0.65 to 1.1 for eight in ten. About a quarter of those were measured as diffusivities, which we multiplied by our own heat capacities. For 19 oxide and nitride films the median was 0.8 too, but that range was 0.5 to 1.6, and it predicted the changes between one laboratory's films no better than assuming none. In–Zn and In–Ga–Zn oxides read 0.45 to 0.75, and no oxide of Hf or Zr could be checked. Other temperatures are nearly unchecked, and the cold values can be much lower still, as Si₃N₄'s was at 100 K.", "at_300_k_w_per_m_k": 0.629, "along_x_y_and_z_at_300_k_w_per_m_k": [0.588, 0.659, 0.641], "by_temperature_w_per_m_k": {"100 K": 0.347, "150 K": 0.458, "200 K": 0.534, "250 K": 0.589, "300 K": 0.629, "400 K": 0.682, "500 K": 0.713, "600 K": 0.732}}, "dielectric_response": {"method": "Perturbation theory in r²SCAN+rVV10 by our DFT code, on a shifted 2×2×2 mesh, with the ions' part from the harmonic modes at Γ. One soft mode can dominate that part in a cell.", "known_error": "These weren't themselves checked against measurements. In 356 oxide cells both constants were a median 2% above those of a method in VASP, whose static constant erred by about 25% against measured oxides. That one was 1.6 to 1.8 times too high for five of nine films with much La or Zr, and only 0.4 to 0.6 of the four highest measured constants, those of Nb₂O₅, SrTa₂O₆, LaLuO₃ and a bismuth borate.", "electronic_dielectric_constant": 4.19, "static_dielectric_constant": 17.8, "mean_born_charges_e": {"Nb": 6.15, "O": -2.48, "Ta": 6.25}}, "run_times": ["r²SCAN+rVV10 relaxation, perturbation theory with a field and Allen–Feldman sums in our DFT code (98 atoms): 599 s on 16 vCPUs (AMD EPYC)."]}